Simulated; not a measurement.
{"formula": "(NH4)2VOF4·H2O", "space_group": "P2_1/c", "property": "effective masses", "method": {"name": "r²SCAN+U+rVV10 without spin–orbit coupling or phonons, as the bare bands' conductivity masses, averaged over each edge's carriers at 300 K", "program": "The DFT code and BoltzTraP2 26.3.1"}, "notes": ["A carrier's mass is the harmonic mean over directions.", "The distance to the next band is the least at one k-point, among the states within 0.1 eV of the edge.", "A density-of-states mass is that of one band with both spins which would hold as many carriers.", "The moments are held in their order, which a real crystal may have lost at 300 K. Another order, even of nearly the same energy, can halve or double a heavy mass.", "Values are capped at 50 mₑ. A heavier mass is only rough, and the interpolation's noise can make it far too light.", "These masses can depend strongly on the U, and with the same U two codes differed by a quarter in one of our tests. Real carriers in such a crystal may hop as small polarons, which are left out.", "Coordinates of k are in the reciprocal axes of the conventional cell.", "The remaining notes are on the crystal's structure and ground state.", "r²SCAN+U+rVV10 can choose the wrong magnetic order, or give one to a crystal that really has none.", "A U can give moments to a compound with one d electron that really has none, as it does the metal SrVO₃, and VO₂, whose ions really pair."], "caution": "Some of these results are doubtful; see the notes after them.", "values": {"electron_mass_mₑ": "over 50", "electron_masses_by_direction_mₑ": {"along c": 26, "along b": "over 50", "normal to the bc plane": "over 50"}, "electron_density_of_states_mass_mₑ": 16, "effective_density_of_conduction_states_at_300_K_per_cm3": 1.7e+21, "conduction_bottom_at": "near k = (0.46, 0, 0.19)", "distance_to_the_next_conduction_band_of_its_spin_eV": 0.0, "distance_to_the_conduction_bottom_of_the_other_spin_eV": 0.76, "hole_mass_mₑ": "over 50", "hole_masses_by_direction_mₑ": {"along [10−1]": "over 50", "along b": "over 50", "at 17° from [101]": "over 50"}, "hole_density_of_states_mass_mₑ": 25, "effective_density_of_valence_states_at_300_K_per_cm3": 3.1e+21, "valence_top_at": "zone-boundary point k = (0, 0.5, 0)", "distance_to_the_next_valence_band_of_its_spin_eV": 0.0, "distance_to_the_valence_top_of_the_other_spin_eV": 2.64}, "structure": {"cell": {"a": 7.068, "b": 9.676, "c": 9.449, "beta": 98.57}, "sites": [["N", "4e", 0.1339, 0.1781, 0.0479], ["N", "4e", 0.2777, 0.6113, 0.8613], ["H", "4e", -0.0032, 0.6577, 0.4223], ["H", "4e", 0.1288, 0.148, 0.9425], ["H", "4e", 0.1394, 0.6006, 0.8083], ["H", "4e", 0.166, 0.2181, 0.5567], ["H", "4e", 0.2428, 0.1279, 0.1118], ["H", "4e", 0.3071, 0.5362, 0.9389], ["H", "4e", 0.289, 0.7073, 0.9073], ["H", "4e", 0.3738, 0.6038, 0.7907], ["H", "4e", 0.4546, 0.2307, 0.8272], ["H", "4e", 0.4394, 0.6233, 0.5602], ["V", "4e", 0.2772, 0.5393, 0.2373], ["O", "4e", 0.158, 0.6601, 0.1488], ["O", "4e", 0.4562, 0.1343, 0.8597], ["F", "4e", 0.0837, 0.0924, 0.7666], ["F", "4e", 0.2588, 0.6035, 0.4309], ["F", "4e", 0.3282, 0.0749, 0.5803], ["F", "4e", 0.4668, 0.1169, 0.2437]], "relaxed_in": "r²SCAN+U+rVV10 (U = 1 eV on V)", "starting_structure": "a calculated one from the Materials Project"}, "ground_state": {"method": "r²SCAN+U+rVV10", "program": "dft", "energy_above_hull_meV_per_atom": 8, "magnetic_order": "ferromagnetic", "kind_of_order_is_decided_in_this_method": false}, "notes_on_the_results": {"notes": ["The conduction band comes within 0.02 eV of its bottom at the zone-boundary point k = (0, 0.5, 0) too.", "Electrons, whose edge lies at a point near k = (0.46, 0, 0.19): 25.7 mₑ along c, 88 along b and 220 normal to the bc plane, with a harmonic mean of 55. Their band comes within 0.02 eV of that edge at the zone-boundary point k = (0, 0.5, 0), where the gap counts as direct. Their density-of-states mass, that of one band with both spins which would hold as many carriers as all their valleys do, is 16.5 mₑ. At the edge's own wavevector, the next band of its spin lies 0.03 eV higher. Among the states within 0.1 eV of the edge, that vertical distance falls to zero. The other spin's edge lies about 0.76 eV higher.", "Holes, whose edge lies at the zone-boundary point k = (0, 0.5, 0): 180 mₑ along [10−1], 340 along b and 400 at 17° from [101], with a harmonic mean of 270. Their density-of-states mass, that of one band with both spins which would hold as many carriers as all their valleys do, is 24.9 mₑ. Two bands of one spin meet at the edge, to within 5 meV. The other spin's edge lies about 2.64 eV lower.", "The gap of these bands, 2.63 eV, is well under HSE06's, 4.46, but HSE06 can overstate the gaps of such compounds, so either may be the nearer.", "The interpolation failed our checks on a uniform k-mesh of 90 points, so these masses are from one of 240, with any finer points near the band edges.", "The remaining notes are on the crystal's structure and ground state.", "The magnetic order is undecided, since the lowest states are too close to rank with confidence."], "on_the_method": {"known_error": "We have no test on magnets or on crystals of molecules or on bands as narrow as its electrons' and holes', whose masses depend strongly on the functional and the U, and whose real carriers often hop as small polarons."}}, "run_times": {"this_property": ["r²SCAN+U+rVV10 single point with band energies, 11 runs (76 atoms, 60 k-points, spin-polarised): from 34 s (bands at 32 k-points) to 7.8 min (bands at 320 k-points) on 16 vCPUs, summing to 31 min.", "BoltzTraP2, band interpolation and Boltzmann transport, 2 runs (76 atoms, 12 bands): 5 s (61 irreducible k-points) and 5 s (324 irreducible k-points) on 4 vCPUs (AMD EPYC).", "Together these used 8.2 vCPU-hours."]}}